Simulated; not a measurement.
{"formula": "CsLi2BiI6", "space_group": "R-3", "property": "refractive index and optical absorption", "method": {"name": "r²SCAN+rVV10 by independent particles, moved to HSE06's gap, without excitons, local fields, phonons or spin–orbit coupling", "program": "dft", "known_error": "In our tests on 54 crystals with direct gaps over 1.2 eV, it missed the refractive index measured below the gap by 3% on average, while Abbe numbers were about a quarter too high, and absorption near the edge was often only half the measured."}, "notes": ["If p, d or f levels of Bi and I form a band edge, spin–orbit coupling mixes them, which can brighten a weak or forbidden transition, though not one that parity forbids.", "The onsets share the error of HSE06's gap. In our tests on 56 compounds of Tl, Pb or Bi, HSE06 without spin–orbit coupling missed the measured gap by 0.5 eV on average, and was usually too wide.", "Coordinates of k are in the reciprocal axes of the conventional cell.", "The remaining notes are on the crystal's structure and ground state.", "Without spin–orbit coupling, the gap in r²SCAN+rVV10 of a compound of Pb, Bi or Po can be far wider than the real one, as it is in PbTe and Bi₂Te₃.", "With spin–orbit coupling a gap in r²SCAN+rVV10 is usually too narrow, so it needn't be nearer the real one than the gap without."], "caution": "Some of these results are doubtful; see the notes after them.", "structure": {"cell": {"a": 7.495, "c": 27.503}, "sites": [["Cs", "3a", 0, 0, 0], ["Li", "6c", 0, 0, 0.1666], ["Bi", "3b", 0, 0, 0.5], ["I", "18f", 0.0034, 0.3263, 0.7707]], "relaxed_in": "r²SCAN+rVV10", "starting_structure": "a calculated one from the Alexandria database"}, "values": {"refractive_index_at_long_wavelengths": 2.07, "electronic_permittivity": 4.27, "refractive_index_at_589_nm": 2.2, "refractive_index_at_589_nm_by_polarisation": {"across c": 2.23, "along c": 2.14}, "birefringence_at_long_wavelengths": 0.059, "birefringence_at_589_nm": 0.086, "abbe_number": 10, "onset_of_direct_absorption_at_1_per_μm_eV": 3.78, "onset_above_band_gap_eV": 0.1, "onset_of_direct_absorption_at_10_per_μm_eV": 3.81, "direct_absorption_at_589_nm_per_μm": 0, "efficiency_of_an_ideal_solar_cell_0.5_μm_thick_by_direct_absorption_percent": 0.3}, "ground_state": {"method": "r²SCAN+rVV10", "program": "dft", "energy_above_hull_meV_per_atom": 40, "magnetic_order": "none"}, "notes_on_the_results": {"notes": ["Every transition is moved up by 0.42 eV, which makes the least direct gap 3.78 eV, as in HSE06. The band gap in HSE06 is 3.68 eV, and without phonons nothing is absorbed between the two.", "The transition across r²SCAN+rVV10's least direct gap, at a point near k = (0.16, 0.04, 1.16), is weak: its Kane energy 2|p|²/m is 0.75 eV, as a mean over polarisations (0.91 across c and 0.42 along c). The first transition at that point whose mean Kane energy is 1 eV or more lies 0.12 eV higher. But absorption is strong just above that gap, so the transition across the least direct gap doesn't describe the edge.", "Up to 11 eV, the mean ε₂, smoothed by 0.1 eV, has peaks of 10 at 4.0 eV, 8.3 at 4.6 eV and 5.8 at 8.2 eV.", "Spin–orbit coupling, which is left out, narrows the least direct gap by 1.16 eV, and may move the onsets by as much. The Abbe number would be lower, with the edge so near to blue light. A solar cell's efficiency could be far from this one."]}, "run_times": {"this_property": ["HSE06 single point with band energies (10 atoms, 16 k-points, bands at 6 k-points): 39 s on 16 vCPUs (Intel Xeon).", "r²SCAN+rVV10 single point with independent-particle optics (10 atoms, 49 k-points, 140 bands, k·p interpolation between the k-points): 91 s on 4 vCPUs (Intel Xeon).", "r²SCAN+rVV10 single point with independent-particle optics (10 atoms, 49 k-points, 1 k-point for the optics, 28 empty bands): 68 s on 4 vCPUs (Intel Xeon).", "Together these used 21 vCPU-minutes."]}}